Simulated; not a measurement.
{"formula": "Sr2ZnBi5", "space_group": "I4mm", "property": "Bader charges", "method": {"name": "r²SCAN+rVV10, with Bader's analysis of the density", "program": "our DFT code", "known_error": "In our tests on over 100 crystals, our DFT code's and VASP's mean charges of an element differed by 0.01 e in the median, and by about 0.3 e at most, in perchlorates, where our DFT code's match a calculation with all the electrons."}, "notes": ["Sites are numbered by element in the order of the structure's list, and are given only where an element's atoms differ by 0.05 e or more.", "A Bader charge is not an oxidation state: in a salt it's usually smaller, and in an alloy it also counts how the atoms share the space.", "Our own script averages the atoms' charges, and gives any maximum of the density on a bond between two like atoms of a non-metal or metalloid to those atoms.", "Electrons between the atoms, as in an electride, count as an atom's unless the density has a maximum there.", "The values leave out spin–orbit coupling."], "values": {"mean_charges_e": {"Sr": 1.35, "Zn": -0.08, "Bi": -0.53}, "charges_of_unlike_sites_e": {"Bi1": -0.38, "Bi2": -0.56}, "mean_basin_volumes_Å3": {"Sr": 20.2, "Zn": 24.6, "Bi": 36.6}}, "structure": {"cell": {"a": 7.119, "c": 9.786}, "sites": [["Sr", "4b", 0, 0.5, 0], ["Zn", "2a", 0, 0, 0.107], ["Bi", "2a", 0, 0, 0.4904], ["Bi", "8c", 0.2414, 0.2414, 0.7497]], "relaxed_in": "r²SCAN+rVV10", "starting_structure": "a calculated one from the Alexandria database"}, "ground_state": {"method": "r²SCAN+rVV10", "program": "our DFT code", "energy_above_hull_meV_per_atom": 124, "magnetic_order": "none"}, "run_times": {"this_property": ["Our DFT code, r²SCAN+rVV10 single point with Bader charges (8 atoms, 7×7×7 k-mesh): 43 s on 4 vCPUs (Intel Xeon)."]}}